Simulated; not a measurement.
{"material": "amorphous SiO₂/largely crystalline HfO₂ with an oxide layer of 50% Bi and 50% Ge", "family": "dipole layers between amorphous silica and largely crystalline hafnia", "design": {"dopant": "Ge", "codopant": "Bi", "share": 50}, "added_cations_1e14_per_cm2": {"Bi": 3.63, "Ge": 3.63}, "method": "Learned potentials made this structure. NEP89 quenched the two films, and PET-MAD relaxed them, and then, with every mass set to 25 u, melted the middle of the stack at 5000 K, held it at 3200 K for 4.5 ps, cooled it to 1400 K in 9 ps and then to 100 K, and relaxed it. r²SCAN at 500 eV (PAW, Γ point, dipole correction) then relaxed it for up to 12 steps, towards 0.12 eV/Å. Atoms tagged 0 stayed where the potentials put them, and those tagged 2 moved as one body. The undoped stacks' and crystalline oxides' values were calculated beforehand in the DFT code, with the same PAW files. A threshold shift is the vacuum step of a blank, which is the same stack with a layer of HfO₂, less this stack's.", "check_against_measurements": "This method missed its check: for six elements, differences between mean shifts were 0.32 V off, where 0.25 was allowed and predicting no change gives 0.44. That supports a large change's direction, and not its size. The other quantities are unchecked. No measured shift was compared for Bi. No measured shift was compared for Ge.", "limits": "There is no silicon channel, gate metal or fixed charge, and the layer was put at the interface by hand. The potentials have no explicit long-range electrostatics. PET-MAD's energies favour large dipoles more than r²SCAN's do, so it probably exaggerates differences between layers. The slab's free faces can set its gap. The melt's height is fixed by an assumed volume for each oxide, which the added thickness mostly repeats.", "note": "This is one small glass. Its step scatters from glass to glass by 0.6 to 1.2 V, depending on the layer, so only the mean of many is a prediction. A state's shares are as the DFT code divides it among the atoms, and another division would give other shares.", "zero_of_the_shifts": "The blank only adds HfO₂ to HfO₂, which should shift nothing, yet its vacuum step lies 0.26 ± 0.05 V from that of the stack with no layer, for an unknown cause. So the zero of these shifts is unsure by about that much, and those from the blank were mostly more negative than the measured ones.", "threshold_shift_of_all_cells_V": {"mean": -0.493, "standard_error": 0.067, "cells": 128, "mean_from_the_stack_with_no_layer": -0.228}, "r2SCAN": {"vacuum_step_hafnia_less_silica_eV": -2.068, "slab_gap_eV": 3.683, "highest_filled_state_shares": {"O": 0.95, "Si": 0.02, "Hf": 0.02, "Ge": 0.0, "Bi": 0.01}, "lowest_empty_state_shares": {"O": 0.42, "Si": 0.0, "Hf": 0.51, "Ge": 0.06, "Bi": 0.0}, "threshold_shift_V": 0.672, "largest_force_left_eV_per_angstrom": 0.352, "dopants": {"Bi": {"effective_coordination_number": 3.13, "oxygen_bond_angstrom": 2.141, "share_of_its_oxygens_on_Si": 0.33, "share_of_its_oxygens_on_Hf": 0.58}, "Ge": {"effective_coordination_number": 4.63, "oxygen_bond_angstrom": 1.814, "share_of_its_oxygens_on_Si": 0.21, "share_of_its_oxygens_on_Hf": 0.79}}, "Si_O_Si_bridges": 40, "oxygens_on_one_Si": 16, "O_O_bonds": 0}, "structure_from_the_learned_potentials": {"cell_angstrom": [10.5, 10.5, 29.0], "elements": "O O Si O Si O O O O O Si Si O O O O O O O Si O O Si O O O O O Si O O O O Si O Si O Si O O Si O O O Si O O O Si O Si Si Si Si Si O O O O O O O O O Si Si Si Si O Si O Si O O O Hf O O O O O O O Hf Hf O O O O O Hf Hf O O O O O O Hf Hf O O Hf O Hf O O Hf Hf O Hf Hf O O Hf O Hf O O Hf O O O O O O Hf O Hf O O Hf O O O Hf O Hf Hf O O Hf Hf O O Ge O O Ge Ge Bi Bi O O O O O O Ge Bi O O O O Bi O", "tags": "1110110010000111110001001100101010111010100110110100000000110000011111112122121211122221112122111121111112211221122212222121222211221112112221121111111111111111111111", "positions_angstrom": [[4.48, 6.534, 16.487], [10.406, 3.945, 9.316], [2.127, 0.602, 9.284], [2.556, 7.418, 8.509], [0.012, 2.754, 10.446], [3.604, 1.632, 13.768], [2.048, 0.667, 7.682], [3.734, 3.728, 5.748], [1.603, 9.587, 9.655], [0.396, 8.59, 7.464], [4.088, 7.032, 8.158], [5.14, 9.681, 6.629], [4.251, 5.845, 7.071], [0.328, 7.3, 9.789], [4.508, 8.06, 11.645], [7.506, 4.412, 12.481], [9.108, 5.806, 10.956], [4.199, 3.152, 10.946], [7.866, 5.01, 7.359], [4.957, 4.532, 6.432], [5.914, 10.472, 7.831], [8.16, 0.019, 9.206], [1.022, 4.642, 8.322], [4.654, 8.32, 7.368], [6.294, 1.746, 10.005], [6.351, 8.84, 9.948], [7.579, 8.41, 7.66], [7.849, 2.363, 8.098], [7.44, 6.511, 19.013], [9.134, 9.117, 5.587], [7.398, 3.604, 15.15], [1.551, 3.405, 7.41], [7.186, 4.388, 9.751], [1.189, 8.236, 8.812], [4.613, 9.581, 13.809], [10.42, 6.698, 11.252], [4.479, 6.983, 14.027], [7.139, 3.821, 8.178], [3.747, 1.827, 16.369], [9.204, 5.132, 5.216], [2.674, 1.694, 15.103], [6.347, 9.361, 5.554], [3.873, 10.435, 5.956], [2.265, 4.991, 9.278], [3.946, 8.249, 13.169], [7.524, 7.031, 5.473], [6.648, 6.53, 11.302], [1.082, 1.627, 9.953], [2.306, 0.413, 6.098], [3.659, 0.86, 9.767], [7.704, 5.474, 5.81], [7.001, 9.549, 8.654], [0.225, 5.644, 5.604], [2.143, 3.384, 5.868], [7.676, 8.526, 6.034], [5.615, 3.677, 7.649], [6.231, 4.824, 5.404], [2.024, 1.841, 5.364], [4.912, 6.677, 9.483], [9.009, 2.087, 10.518], [0.423, 7.21, 5.148], [0.58, 5.734, 7.197], [1.295, 9.807, 5.432], [1.266, 4.502, 5.039], [0.193, 8.676, 5.872], [5.654, 7.577, 10.631], [7.619, 5.232, 11.083], [7.833, 1.575, 9.528], [10.4, 9.138, 14.888], [4.846, 0.648, 13.478], [5.132, 0.761, 11.918], [4.787, 1.7, 10.631], [9.134, 6.83, 22.126], [2.266, 5.796, 18.246], [7.384, 9.583, 23.9], [5.637, 8.294, 23.52], [3.8, 2.911, 19.975], [2.138, 4.31, 21.937], [9.747, 4.941, 14.236], [3.888, 1.9, 23.959], [2.1, 0.285, 18.389], [8.089, 5.352, 19.992], [2.162, 0.131, 15.138], [9.14, 3.051, 23.524], [0.386, 0.466, 22.426], [5.642, 4.302, 21.94], [0.39, 1.9, 23.953], [7.024, 9.158, 15.762], [0.295, 8.284, 19.565], [0.377, 0.246, 20.329], [9.135, 8.295, 23.519], [9.141, 9.31, 19.91], [3.881, 9.584, 23.894], [7.385, 7.142, 23.947], [9.128, 2.99, 18.659], [1.566, 8.51, 17.071], [3.63, 8.205, 19.74], [7.873, 6.686, 17.483], [7.386, 5.711, 22.42], [5.773, 2.786, 15.909], [0.428, 2.922, 20.326], [3.842, 0.188, 20.282], [5.49, 9.469, 19.722], [5.526, 0.51, 18.453], [1.974, 9.367, 19.816], [3.883, 7.144, 23.946], [3.886, 4.34, 23.892], [2.061, 4.243, 19.765], [0.306, 1.554, 18.656], [0.382, 9.585, 23.891], [3.884, 5.713, 22.42], [5.521, 3.946, 19.842], [5.555, 8.212, 18.103], [7.39, 1.898, 23.961], [3.886, 0.466, 22.432], [0.388, 4.341, 23.888], [4.132, 6.713, 18.499], [5.64, 9.553, 21.942], [2.137, 6.833, 22.122], [5.64, 3.048, 23.527], [2.139, 1.58, 22.138], [0.076, 0.779, 16.731], [5.636, 6.826, 22.13], [7.572, 7.932, 19.822], [2.133, 9.556, 21.936], [9.138, 4.305, 21.937], [2.139, 3.052, 23.522], [5.639, 1.577, 22.145], [0.997, 4.288, 13.532], [7.336, 1.496, 16.717], [9.137, 1.581, 22.14], [7.388, 0.463, 22.433], [1.918, 2.852, 18.274], [9.021, 0.28, 18.596], [7.262, 6.348, 14.726], [2.135, 8.296, 23.516], [3.827, 5.426, 20.238], [3.703, 1.561, 18.47], [0.385, 5.715, 22.414], [7.39, 4.339, 23.895], [9.13, 9.556, 21.94], [7.385, 1.528, 18.744], [6.435, 7.366, 16.186], [0.386, 7.145, 23.942], [2.997, 4.75, 13.346], [3.68, 5.618, 14.871], [0.295, 5.367, 20.21], [10.036, 7.943, 12.22], [0.925, 9.886, 16.131], [7.995, 4.875, 14.136], [8.013, 0.327, 15.162], [0.784, 6.525, 16.898], [0.475, 3.177, 11.939], [7.26, 0.043, 20.308], [1.545, 2.799, 14.839], [2.348, 8.299, 13.13], [5.931, 5.808, 18.991], [4.666, 4.255, 15.308], [9.496, 4.068, 20.088], [3.318, 5.085, 11.116], [6.033, 1.192, 14.46], [7.06, 2.812, 20.231], [5.578, 3.052, 17.976], [1.086, 5.784, 11.914], [0.684, 9.499, 12.925], [1.933, 5.807, 15.304]]}, "structure_after_r2SCAN": {"cell_angstrom": [10.5, 10.5, 29.0], "elements": "O O Si O Si O O O O O Si Si O O O O O O O Si O O Si O O O O O Si O O O O Si O Si O Si O O Si O O O Si O O O Si O Si Si Si Si Si O O O O O O O O O Si Si Si Si O Si O Si O O O Hf O O O O O O O Hf Hf O O O O O Hf Hf O O O O O O Hf Hf O O Hf O Hf O O Hf Hf O Hf Hf O O Hf O Hf O O Hf O O O O O O Hf O Hf O O Hf O O O Hf O Hf Hf O O Hf Hf O O Ge O O Ge Ge Bi Bi O O O O O O Ge Bi O O O O Bi O", "tags": "1110110010000111110001001100101010111010100110110100000000110000011111112122121211122221112122111121111112211221122212222121222211221112112221121111111111111111111111", "positions_angstrom": [[3.883, 6.262, 16.395], [10.374, 3.937, 9.267], [2.082, 0.599, 9.274], [2.556, 7.418, 8.509], [-0.06, 2.74, 10.385], [3.141, 1.365, 13.638], [2.048, 0.667, 7.682], [3.734, 3.728, 5.748], [1.596, 9.583, 9.658], [0.396, 8.59, 7.464], [4.088, 7.032, 8.158], [5.14, 9.681, 6.629], [4.251, 5.845, 7.071], [0.3, 7.317, 9.778], [4.512, 8.026, 11.662], [7.463, 4.371, 12.446], [9.036, 5.781, 10.837], [4.206, 3.144, 10.956], [7.866, 5.01, 7.359], [4.957, 4.532, 6.432], [5.914, 10.472, 7.831], [8.157, 0.012, 9.21], [1.022, 4.642, 8.322], [4.654, 8.32, 7.368], [6.258, 1.684, 10.03], [6.348, 8.833, 9.953], [7.579, 8.41, 7.66], [7.849, 2.363, 8.098], [6.605, 6.249, 18.841], [9.134, 9.117, 5.587], [7.26, 3.59, 15.154], [1.551, 3.405, 7.41], [7.114, 4.355, 9.746], [1.189, 8.236, 8.812], [4.44, 9.521, 13.833], [10.316, 6.694, 11.199], [4.264, 6.96, 14.08], [7.139, 3.821, 8.178], [3.274, 1.847, 16.256], [9.204, 5.132, 5.216], [2.258, 1.602, 14.984], [6.347, 9.361, 5.554], [3.873, 10.435, 5.956], [2.242, 4.985, 9.308], [3.824, 8.208, 13.118], [7.524, 7.031, 5.473], [6.616, 6.508, 11.314], [1.03, 1.618, 9.938], [2.306, 0.413, 6.098], [3.61, 0.894, 9.717], [7.704, 5.474, 5.81], [7.001, 9.549, 8.654], [0.225, 5.644, 5.604], [2.143, 3.384, 5.868], [7.676, 8.526, 6.034], [5.615, 3.677, 7.649], [6.231, 4.824, 5.404], [2.024, 1.841, 5.364], [4.906, 6.673, 9.483], [8.941, 2.098, 10.501], [0.423, 7.21, 5.148], [0.58, 5.734, 7.197], [1.295, 9.807, 5.432], [1.266, 4.502, 5.039], [0.193, 8.676, 5.872], [5.65, 7.567, 10.627], [7.565, 5.206, 11.057], [7.787, 1.559, 9.516], [10.432, 8.544, 15.061], [4.55, 0.598, 13.428], [4.932, 0.69, 11.888], [4.733, 1.672, 10.609], [8.287, 6.526, 21.905], [1.483, 5.478, 17.995], [6.537, 9.278, 23.678], [4.79, 7.989, 23.298], [3.105, 2.728, 19.583], [1.292, 4.006, 21.715], [9.541, 5.044, 14.282], [3.041, 1.596, 23.737], [1.255, 0.006, 18.023], [7.182, 5.036, 19.812], [1.69, 0.061, 15.223], [8.293, 2.747, 23.303], [-0.461, 0.162, 22.204], [4.795, 3.997, 21.718], [-0.457, 1.596, 23.732], [6.734, 8.946, 15.943], [-0.543, 8.016, 19.326], [-0.361, -0.035, 20.094], [8.288, 7.99, 23.297], [8.32, 9.039, 19.695], [3.034, 9.28, 23.673], [6.538, 6.838, 23.725], [8.316, 2.765, 18.466], [1.279, 8.2, 17.258], [2.867, 7.95, 19.682], [7.032, 6.317, 17.314], [6.539, 5.407, 22.198], [5.584, 2.765, 15.757], [-0.398, 2.644, 20.126], [2.934, -0.04, 19.993], [4.651, 9.268, 19.495], [4.729, 0.363, 18.253], [1.173, 9.04, 19.538], [3.036, 6.84, 23.724], [3.039, 4.035, 23.67], [1.26, 4.011, 19.504], [-0.562, 1.323, 18.512], [-0.465, 9.281, 23.669], [3.037, 5.409, 22.198], [4.844, 3.746, 19.62], [4.724, 8.064, 17.907], [6.543, 1.594, 23.739], [3.04, 0.162, 22.21], [-0.459, 4.036, 23.666], [3.279, 6.525, 18.326], [4.793, 9.248, 21.72], [1.29, 6.528, 21.9], [4.793, 2.744, 23.305], [1.292, 1.276, 21.916], [-0.752, 0.288, 16.523], [4.789, 6.522, 21.908], [6.804, 7.663, 19.612], [1.286, 9.252, 21.715], [8.291, 4.001, 21.715], [1.292, 2.748, 23.301], [4.792, 1.273, 21.923], [0.746, 4.309, 13.427], [6.919, 1.316, 16.592], [8.29, 1.276, 21.919], [6.541, 0.159, 22.212], [1.084, 2.541, 18.074], [8.232, 0.072, 18.466], [6.949, 6.332, 14.585], [1.288, 7.992, 23.294], [2.967, 5.173, 20.039], [2.885, 1.318, 18.211], [-0.462, 5.411, 22.193], [6.544, 4.034, 23.673], [8.283, 9.251, 21.718], [6.575, 1.326, 18.605], [5.832, 7.222, 15.95], [-0.46, 6.84, 23.72], [2.789, 4.621, 13.25], [3.367, 5.499, 14.776], [-0.546, 5.096, 19.983], [9.84, 7.892, 12.191], [0.634, 9.665, 16.323], [7.79, 4.876, 14.12], [7.772, 0.064, 15.228], [0.187, 6.429, 16.453], [0.324, 3.169, 11.886], [6.43, -0.242, 20.1], [1.16, 2.722, 14.698], [2.24, 8.249, 12.935], [5.061, 5.693, 18.932], [4.496, 4.198, 15.067], [8.664, 3.807, 19.892], [3.319, 5.043, 11.111], [5.675, 1.241, 14.371], [6.294, 2.522, 20.169], [5.292, 2.968, 17.808], [0.945, 5.782, 11.899], [0.484, 9.327, 13.102], [1.577, 5.72, 15.061]]}, "run_times": ["melt and quench of 2 cells with the learned potential PET-MAD, 64 runs (166 atoms): 2,166 to 7,622 s each on 4 vCPUs (AMD EPYC, Intel Xeon).", "r²SCAN relaxation, 128 runs (166 atoms): 136 to 1,329 s each on 16 vCPUs (AMD EPYC, Intel Xeon).", "HSE06 single point, 4 runs (166 atoms): 404 to 640 s each on 16 vCPUs (AMD EPYC, Intel Xeon)."]}